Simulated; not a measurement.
{"series": "Responses to fields and strains: AlN with 24 Sc on cation sites, in a cell of 48 formula units, stress-free", "what_changes": "the dopants' arrangement", "about": "These values are gathered from the members' own records, and the series may have further members that aren't given here. A pair of members is compared in the methods that have both. The methods disagree on it if two put it in opposite orders, each by more than any stated margin, and it's otherwise too close to tell if one is within that margin. Signs are counted likewise. A percentage is null where the mean size is within the margin. Agreement between methods doesn't show that they're right.", "quantities": [{"quantity": "the wurtzite phase's static permittivity along c", "methods_and_checks": ["DFT, for one domain at 0 K, from structures that the learned potential PET-MAD proposed. Each functional has its own relaxations. Against measurements, the static permittivity of stress-free cells in r²SCAN+rVV10 had errors of −35 to +15% (9 values) in AlN and its alloys."], "members": [{"member": "in quasi-random arrangement 1", "r²SCAN+rVV10": 18.17, "r²SCAN": 17.02, "HSE06": 17.71}, {"member": "in quasi-random arrangement 2", "r²SCAN+rVV10": 19.63, "r²SCAN": 18.44, "HSE06": 19.5}, {"member": "in quasi-random arrangement 3", "r²SCAN+rVV10": 17.52, "r²SCAN": 16.66, "HSE06": 17.02}, {"member": "in quasi-random arrangement 4", "note": "Its own record lists a doubt. In PBEsol the wurtzite cell would deform if it were wholly free, so its permittivity is only that of a held cell.", "r²SCAN+rVV10": 17.64, "r²SCAN": 16.82, "HSE06": 17.15}, {"member": "filling adjacent basal planes in turn", "r²SCAN+rVV10": 11.73, "r²SCAN": 11.78, "PBEsol": 12.86, "LDA": 12.63, "HSE06": 11.52}, {"member": "confined to every second basal plane", "r²SCAN+rVV10": 12.13, "r²SCAN": 12.14, "PBEsol": 13.4, "LDA": 13.28, "HSE06": 11.91}, {"member": "filling whole columns along c", "r²SCAN+rVV10": 16.32, "r²SCAN": 15.84, "PBEsol": 21.92, "LDA": 25.27, "HSE06": 16.01}]}, {"quantity": "the wurtzite phase's e33, in C/m²", "methods_and_checks": ["DFT, for one domain at 0 K, from structures that the learned potential PET-MAD proposed. Each functional has its own relaxations. Against measurements, the constants e of stress-free cells in r²SCAN+rVV10 had errors of −13 to +24% (14 values) in AlN and its alloys."], "members": [{"member": "in quasi-random arrangement 1", "r²SCAN+rVV10": 3.94, "r²SCAN": 3.6, "HSE06": 3.91}, {"member": "in quasi-random arrangement 2", "r²SCAN+rVV10": 4.15, "r²SCAN": 3.91, "HSE06": 4.21}, {"member": "in quasi-random arrangement 3", "r²SCAN+rVV10": 3.8, "r²SCAN": 3.52, "HSE06": 3.76}, {"member": "in quasi-random arrangement 4", "note": "Its own record lists a doubt. In PBEsol the wurtzite cell would deform if it were wholly free.", "r²SCAN+rVV10": 3.82, "r²SCAN": 3.54, "HSE06": 3.79}, {"member": "filling adjacent basal planes in turn", "r²SCAN+rVV10": 1.73, "r²SCAN": 1.66, "PBEsol": 1.93, "LDA": 2.04, "HSE06": 1.73}, {"member": "confined to every second basal plane", "r²SCAN+rVV10": 1.94, "r²SCAN": 1.83, "PBEsol": 2.21, "LDA": 2.4, "HSE06": 1.95}, {"member": "filling whole columns along c", "r²SCAN+rVV10": 3.54, "r²SCAN": 3.3, "PBEsol": 4.6, "LDA": 5.08, "HSE06": 3.54}], "agreement": {"margin": 0.015, "all methods": {"on_each_member's_sign": {"agree": 7, "disagree": 0}, "on_each_pair's_order": {"agree": 21, "disagree": 0}}, "r²SCAN against r²SCAN+rVV10": {"on_each_member's_sign": {"agree": 7, "disagree": 0}, "on_each_pair's_order": {"agree": 21, "disagree": 0}, "mean_difference": -0.223, "mean_absolute_difference_as_percent_of_the_mean_size": 6.8, "mean_absolute_difference_in_changes_between_members_as_percent_of_their_mean_size": 10.3}, "HSE06 against r²SCAN+rVV10": {"on_each_member's_sign": {"agree": 7, "disagree": 0}, "on_each_pair's_order": {"agree": 21, "disagree": 0}, "mean_difference": -0.00429, "mean_absolute_difference_as_percent_of_the_mean_size": 0.7, "mean_absolute_difference_in_changes_between_members_as_percent_of_their_mean_size": 3.6}, "PBEsol against r²SCAN+rVV10": {"on_each_member's_sign": {"agree": 3, "disagree": 0}, "on_each_pair's_order": {"agree": 3, "disagree": 0}, "mean_difference": 0.51, "mean_absolute_difference_as_percent_of_the_mean_size": 21.2, "mean_absolute_difference_in_changes_between_members_as_percent_of_their_mean_size": 47.5}, "LDA against r²SCAN+rVV10": {"on_each_member's_sign": {"agree": 3, "disagree": 0}, "on_each_pair's_order": {"agree": 3, "disagree": 0}, "mean_difference": 0.77, "mean_absolute_difference_as_percent_of_the_mean_size": 32.0, "mean_absolute_difference_in_changes_between_members_as_percent_of_their_mean_size": 68.0}}}, {"quantity": "the wurtzite phase's d33 with its plane clamped, in pm/V", "methods_and_checks": ["DFT, for one domain at 0 K, from structures that the learned potential PET-MAD proposed. Each functional has its own relaxations. Against measurements, the constants d of stress-free cells in r²SCAN+rVV10 had errors of −22 to +28% (9 values) in AlN and its alloys."], "members": [{"member": "in quasi-random arrangement 1", "r²SCAN+rVV10": 31.93, "r²SCAN": 27.71, "HSE06": 32.38}, {"member": "in quasi-random arrangement 2", "r²SCAN+rVV10": 33.43, "r²SCAN": 31.63, "HSE06": 35.53}, {"member": "in quasi-random arrangement 3", "r²SCAN+rVV10": 29.52, "r²SCAN": 26.57, "HSE06": 29.9}, {"member": "in quasi-random arrangement 4", "note": "Its own record lists a doubt. In PBEsol the wurtzite cell would deform if it were wholly free.", "r²SCAN+rVV10": 29.33, "r²SCAN": 26.44, "HSE06": 29.82}, {"member": "filling adjacent basal planes in turn", "r²SCAN+rVV10": 7.68, "r²SCAN": 7.27, "PBEsol": 9.69, "LDA": 9.98, "HSE06": 7.67}, {"member": "confined to every second basal plane", "r²SCAN+rVV10": 9.61, "r²SCAN": 8.89, "PBEsol": 12.96, "LDA": 14.29, "HSE06": 9.71}, {"member": "filling whole columns along c", "note": "Its own record lists a doubt. The wurtzite phase's softest strain has a modulus of 41 GPa in r²SCAN+rVV10, 50 GPa in r²SCAN, 11 GPa in PBEsol, 25 GPa in LDA and 39 GPa in HSE06, so the constants d that involve it are uncertain.", "r²SCAN+rVV10": 26.02, "r²SCAN": 22.82, "PBEsol": 46.59, "LDA": 43.51, "HSE06": 26.37}], "agreement": {"margin": 0.05, "all methods": {"on_each_member's_sign": {"agree": 7, "disagree": 0}, "on_each_pair's_order": {"agree": 21, "disagree": 0}}, "r²SCAN against r²SCAN+rVV10": {"on_each_member's_sign": {"agree": 7, "disagree": 0}, "on_each_pair's_order": {"agree": 21, "disagree": 0}, "mean_difference": -2.31, "mean_absolute_difference_as_percent_of_the_mean_size": 9.7, "mean_absolute_difference_in_changes_between_members_as_percent_of_their_mean_size": 14.0}, "HSE06 against r²SCAN+rVV10": {"on_each_member's_sign": {"agree": 7, "disagree": 0}, "on_each_pair's_order": {"agree": 21, "disagree": 0}, "mean_difference": 0.551, "mean_absolute_difference_as_percent_of_the_mean_size": 2.3, "mean_absolute_difference_in_changes_between_members_as_percent_of_their_mean_size": 5.8}, "PBEsol against r²SCAN+rVV10": {"on_each_member's_sign": {"agree": 3, "disagree": 0}, "on_each_pair's_order": {"agree": 3, "disagree": 0}, "mean_difference": 8.64, "mean_absolute_difference_as_percent_of_the_mean_size": 59.9, "mean_absolute_difference_in_changes_between_members_as_percent_of_their_mean_size": 101.2}, "LDA against r²SCAN+rVV10": {"on_each_member's_sign": {"agree": 3, "disagree": 0}, "on_each_pair's_order": {"agree": 3, "disagree": 0}, "mean_difference": 8.16, "mean_absolute_difference_as_percent_of_the_mean_size": 56.5, "mean_absolute_difference_in_changes_between_members_as_percent_of_their_mean_size": 82.8}}}, {"quantity": "the wurtzite phase's thickness coupling kt², in %", "methods_and_checks": ["DFT, for one domain at 0 K, from structures that the learned potential PET-MAD proposed. Each functional has its own relaxations. Against measurements, the coupling of stress-free cells in r²SCAN+rVV10 had errors of −4 to +94% (7 values) in AlN and its alloys."], "members": [{"member": "in quasi-random arrangement 1", "r²SCAN+rVV10": 43.9, "r²SCAN": 39.8, "HSE06": 44.7}, {"member": "in quasi-random arrangement 2", "r²SCAN+rVV10": 44.4, "r²SCAN": 43.1, "HSE06": 46.4}, {"member": "in quasi-random arrangement 3", "r²SCAN+rVV10": 42.0, "r²SCAN": 38.8, "HSE06": 42.8}, {"member": "in quasi-random arrangement 4", "note": "Its own record lists a doubt. In PBEsol the wurtzite cell would deform if it were wholly free.", "r²SCAN+rVV10": 41.8, "r²SCAN": 38.6, "HSE06": 42.6}, {"member": "filling adjacent basal planes in turn", "r²SCAN+rVV10": 11.4, "r²SCAN": 10.4, "PBEsol": 14.1, "LDA": 15.4, "HSE06": 11.5}, {"member": "confined to every second basal plane", "r²SCAN+rVV10": 14.8, "r²SCAN": 13.2, "PBEsol": 19.4, "LDA": 22.6, "HSE06": 15.2}, {"member": "filling whole columns along c", "r²SCAN+rVV10": 39.0, "r²SCAN": 35.0, "PBEsol": 52.5, "LDA": 49.7, "HSE06": 39.7}], "agreement": {"margin": 0.15, "all methods": {"on_each_member's_sign": {"agree": 7, "disagree": 0}, "on_each_pair's_order": {"agree": 21, "disagree": 0}}, "r²SCAN against r²SCAN+rVV10": {"on_each_member's_sign": {"agree": 7, "disagree": 0}, "on_each_pair's_order": {"agree": 21, "disagree": 0}, "mean_difference": -2.63, "mean_absolute_difference_as_percent_of_the_mean_size": 7.8, "mean_absolute_difference_in_changes_between_members_as_percent_of_their_mean_size": 10.2}, "HSE06 against r²SCAN+rVV10": {"on_each_member's_sign": {"agree": 7, "disagree": 0}, "on_each_pair's_order": {"agree": 21, "disagree": 0}, "mean_difference": 0.8, "mean_absolute_difference_as_percent_of_the_mean_size": 2.4, "mean_absolute_difference_in_changes_between_members_as_percent_of_their_mean_size": 4.1}, "PBEsol against r²SCAN+rVV10": {"on_each_member's_sign": {"agree": 3, "disagree": 0}, "on_each_pair's_order": {"agree": 3, "disagree": 0}, "mean_difference": 6.93, "mean_absolute_difference_as_percent_of_the_mean_size": 31.9, "mean_absolute_difference_in_changes_between_members_as_percent_of_their_mean_size": 39.1}, "LDA against r²SCAN+rVV10": {"on_each_member's_sign": {"agree": 3, "disagree": 0}, "on_each_pair's_order": {"agree": 3, "disagree": 0}, "mean_difference": 7.5, "mean_absolute_difference_as_percent_of_the_mean_size": 34.5, "mean_absolute_difference_in_changes_between_members_as_percent_of_their_mean_size": 24.3}}}, {"quantity": "the wurtzite phase's C33, in GPa", "methods_and_checks": ["DFT, for one domain at 0 K, from structures that the learned potential PET-MAD proposed. Each functional has its own relaxations. Against measurements, the stiffness of stress-free cells in r²SCAN+rVV10 had errors of −16 to +14% (19 values) in AlN and its alloys."], "members": [{"member": "in quasi-random arrangement 1", "r²SCAN+rVV10": 124.0, "r²SCAN": 130.0, "HSE06": 121.0}, {"member": "in quasi-random arrangement 2", "r²SCAN+rVV10": 124.0, "r²SCAN": 124.0, "HSE06": 118.0}, {"member": "in quasi-random arrangement 3", "r²SCAN+rVV10": 129.0, "r²SCAN": 133.0, "HSE06": 126.0}, {"member": "in quasi-random arrangement 4", "note": "Its own record lists a doubt. In PBEsol the wurtzite cell would deform if it were wholly free.", "r²SCAN+rVV10": 130.0, "r²SCAN": 134.0, "HSE06": 127.0}, {"member": "filling adjacent basal planes in turn", "r²SCAN+rVV10": 226.0, "r²SCAN": 228.0, "PBEsol": 199.0, "LDA": 204.0, "HSE06": 226.0}, {"member": "confined to every second basal plane", "r²SCAN+rVV10": 202.0, "r²SCAN": 206.0, "PBEsol": 170.0, "LDA": 168.0, "HSE06": 200.0}, {"member": "filling whole columns along c", "r²SCAN+rVV10": 136.0, "r²SCAN": 145.0, "PBEsol": 99.0, "LDA": 117.0, "HSE06": 134.0}], "agreement": {"margin": 1.5, "all methods": {"on_each_member's_sign": {"agree": 7, "disagree": 0}, "on_each_pair's_order": {"agree": 19, "disagree": 0, "too_close_to_tell": 2}}, "r²SCAN against r²SCAN+rVV10": {"on_each_member's_sign": {"agree": 7, "disagree": 0}, "on_each_pair's_order": {"agree": 19, "disagree": 0, "too_close_to_tell": 2}, "mean_difference": 4.14, "mean_absolute_difference_as_percent_of_the_mean_size": 2.7, "mean_absolute_difference_in_changes_between_members_as_percent_of_their_mean_size": 7.5}, "HSE06 against r²SCAN+rVV10": {"on_each_member's_sign": {"agree": 7, "disagree": 0}, "on_each_pair's_order": {"agree": 19, "disagree": 0, "too_close_to_tell": 2}, "mean_difference": -2.71, "mean_absolute_difference_as_percent_of_the_mean_size": 1.8, "mean_absolute_difference_in_changes_between_members_as_percent_of_their_mean_size": 4.5}, "PBEsol against r²SCAN+rVV10": {"on_each_member's_sign": {"agree": 3, "disagree": 0}, "on_each_pair's_order": {"agree": 3, "disagree": 0}, "mean_difference": -32.0, "mean_absolute_difference_as_percent_of_the_mean_size": 17.0, "mean_absolute_difference_in_changes_between_members_as_percent_of_their_mean_size": 11.1}, "LDA against r²SCAN+rVV10": {"on_each_member's_sign": {"agree": 3, "disagree": 0}, "on_each_pair's_order": {"agree": 3, "disagree": 0}, "mean_difference": -25.0, "mean_absolute_difference_as_percent_of_the_mean_size": 13.3, "mean_absolute_difference_in_changes_between_members_as_percent_of_their_mean_size": 16.7}}}]}